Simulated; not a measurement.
{"formula": "MnRh5Cu2", "space_group": "I4/mmm", "property": "magnetic ground state among collinear orders", "method": {"name": "r²SCAN", "program": "dft", "known_error": "On metals of V to Ni other than oxides and halides in our tests, it told rightly whether a magnet has a net moment or is an antiferromagnet in 82 of 96, made strong magnets' net moments 14% too large on average, and gave moments to 13 of 22 that have no magnetic order. Its competing phases and elements may have used any of our builds. Put on one zero, their energies agreed within 0.13 meV per atom in nine of ten, but about one magnetic run in fifty ended in another state."}, "notes": ["The moments are spins alone, and a site's is that within a sphere whose radius is about 0.4 of its atom's shortest bond.", "Plain r²SCAN's moments in the antiferromagnetic metals that we tested were about right where the measured ones are large, but 1 to 2 μB too high where those are about 2 μB or less. Plain r²SCAN also gives moments, small or large, to many metals that have no magnetic order."], "caution": "Some of these results are doubtful; see the notes after them.", "structure": {"cell": {"a": 3.797, "c": 14.651}, "sites": [["Mn", "2a", 0, 0, 0], ["Rh", "2b", 0, 0, 0.5], ["Rh", "8g", 0, 0.5, 0.1266], ["Cu", "4e", 0, 0, 0.2498]], "relaxed_in": "r²SCAN", "starting_structure": "a calculated one from the Alexandria database"}, "values": {"magnetic_order": "antiferromagnetic", "kind_of_order_is_decided_in_this_method": true, "net_moment_μB_per_formula_unit": 0.0, "site_moments_μB": {"Mn": [3.58, -3.58], "Cu": [0.05, -0.05]}, "list_of_orders": [{"order": "the ground state's order (spins opposed in all of the Mn–Mn pairs at 3.80 Å and half at 7.81 Å)", "energy_meV_per_magnetic_atom": -36}, {"order": "spins opposed in half of the Mn–Mn pairs at 3.80 Å and half at 7.81 Å", "energy_meV_per_magnetic_atom": -24}, {"order": "parallel spins", "energy_meV_per_magnetic_atom": 0}, {"order": "spins opposed in none of the Mn–Mn pairs at 3.80 Å and all at 7.81 Å", "energy_meV_per_magnetic_atom": 35}]}, "ground_state": {"method": "r²SCAN", "program": "dft", "energy_above_hull_meV_per_atom": 59}, "notes_on_the_results": {"notes": ["By their coarse meshes of k-points, the list's energies can be several meV off.", "Spins are opposed in all of the Mn–Mn pairs at 3.80 Å and in none at 5.37 Å. The spins form alternating (110) layers, 2.7 Å apart.", "This is the lowest state found from four collinear starts. The list's distances and energies, per Mn, are from rougher runs with fewer k-points, on the structure relaxed from parallel spins. With the two compared states relaxed and with the full k-points, this state lies 27 meV per Mn below parallel spins.", "By our own fit to the orders' energies, the couplings compete. So a non-collinear order, which this search leaves out, may be lower."]}}